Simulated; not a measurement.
{"formula": "CaSnRuO6", "space_group": "P-31c", "property": "phonon spectrum", "method": {"name": "harmonic phonons by finite displacements in r²SCAN", "program": "The DFT code for the forces and phonopy 4.13 for the interpolation, with our own scripts for the force constants and sums", "known_error": "In our tests on crystals that r²SCAN makes magnetic metals, the highest optical frequency at Γ, without any longitudinal shift, was typically 4% from the measured one and at worst 19% (12 crystals), but it gave a stable ferromagnet (hcp Co) a large imaginary mode in two programs."}, "notes": ["The force constants are from frozen waves at 4 distinct wavevectors, on a superlattice that is at least 10 Å across.", "The electrons are smeared by 0.15 eV, which weakens any anomaly that comes from the Fermi surface.", "The sums over the modes are given whether or not the crystal survives to each temperature, and leave out anharmonicity, thermal expansion, the electrons' part and the spins' part.", "The k-points can move a metal's low modes far: in our tests a denser mesh raised one by half in one metal, and made a large imaginary one real in another.", "The spectrum is that of this magnetic state, and weak moments that the real metal lacks could hide an instability.", "An instability that the Fermi surface causes between the calculated wavevectors could be missed, as could a weak one to a uniform strain.", "The Debye temperature is that of a Debye spectrum with the same mean frequency, and can lie far from the usual one, which rests on the sound waves.", "The dispersion's lines are in the reciprocal axes of the conventional cell, and run from Γ up to the wave that doubles the primitive cell. A point with * is interpolated, which is least sure for the lowest branches, and can make a real mode imaginary.", "The values leave out spin–orbit coupling.", "The remaining notes are on the crystal's structure and ground state.", "Without a U, r²SCAN can turn an insulating oxide or halide with moments into a metal.", "The magnetic orders were compared without spin–orbit coupling, which is strong on Ru, and can change which is lowest.", "r²SCAN can give a metal moments that are too large, or that the real one lacks, and can choose the wrong order."], "caution": "Some of these results are doubtful; see the notes after them.", "structure": {"cell": {"a": 5.274, "c": 9.799}, "sites": [["Ca", "2b", 0, 0, 0], ["Sn", "2c", "1/3", "2/3", 0.25], ["Ru", "2d", "2/3", "1/3", 0.25], ["O", "12i", 0.0206, 0.3776, 0.6405]], "relaxed_in": "r²SCAN", "starting_structure": "a calculated one from the Alexandria database"}, "values": {"has_imaginary_modes": false, "highest_frequency_cm-1": 686, "optical_frequencies_at_gamma_cm-1": [74, 74, 96, 102, 110, 164, 164, 179, 181, 181, 199, 199, 202, 210, 210, 258, 258, 267, 267, 279, 280, 293, 293, 297, 297, 298, 324, 424, 424, 436, 436, 479, 479, 497, 497, 502, 502, 506, 506, 507, 507, 562, 580, 596, 610, 610, 613, 613, 630, 670, 686], "frequencies_at_zone_boundary_cm-1": {"A": [49, 49, 49, 49, 68, 68, 106, 106, 179, 179, 179, 179, 192, 192, 198, 198, 198, 198, 263, 263, 263, 263, 275, 275, 295, 295, 295, 295, 315, 315, 430, 430, 430, 430, 487, 487, 487, 487, 505, 505, 505, 505, 506, 506, 573, 573, 608, 608, 612, 612, 612, 612, 680, 680], "M": [52, 67, 68, 83, 96, 104, 135, 151, 153, 159, 164, 172, 176, 186, 190, 203, 207, 213, 234, 239, 255, 261, 266, 273, 285, 287, 306, 312, 349, 350, 389, 415, 440, 442, 480, 486, 488, 490, 493, 508, 519, 531, 532, 545, 557, 570, 591, 595, 601, 611, 613, 633, 637, 654], "L": [67, 67, 79, 79, 89, 89, 144, 144, 165, 165, 169, 169, 172, 172, 189, 189, 207, 207, 249, 249, 255, 255, 275, 275, 280, 280, 309, 309, 349, 349, 402, 402, 442, 442, 481, 481, 491, 491, 503, 503, 520, 520, 547, 547, 549, 549, 597, 597, 607, 607, 622, 622, 647, 647]}, "dispersion_cm-1": {"(ζ, 0, 0)": {"ζ = 0": [0, 0, 0, 74, 74, 96, 102, 110, 164, 164, 179, 181, 181, 199, 199, 202, 210, 210, 258, 258, 267, 267, 279, 280, 293, 293, 297, 297, 298, 324, 424, 424, 436, 436, 479, 479, 497, 497, 502, 502, 506, 506, 507, 507, 562, 580, 596, 610, 610, 613, 613, 630, 670, 686], "ζ = 1/4*": [45, 61, 65, 76, 99, 100, 108, 113, 165, 170, 171, 172, 179, 183, 191, 200, 205, 205, 254, 255, 258, 264, 272, 279, 282, 287, 305, 309, 329, 335, 407, 426, 435, 439, 480, 482, 488, 495, 496, 507, 513, 516, 521, 525, 551, 585, 597, 606, 607, 611, 613, 625, 649, 674], "ζ = 1/2": [52, 67, 68, 83, 96, 104, 135, 151, 153, 159, 164, 172, 176, 186, 190, 203, 207, 213, 234, 239, 255, 261, 266, 273, 285, 287, 306, 312, 349, 350, 389, 415, 440, 442, 480, 486, 488, 490, 493, 508, 519, 531, 532, 545, 557, 570, 591, 595, 601, 611, 613, 633, 637, 654]}, "(ζ, ζ, 0)": {"ζ = 0": [0, 0, 0, 74, 74, 96, 102, 110, 164, 164, 179, 181, 181, 199, 199, 202, 210, 210, 258, 258, 267, 267, 279, 280, 293, 293, 297, 297, 298, 324, 424, 424, 436, 436, 479, 479, 497, 497, 502, 502, 506, 506, 507, 507, 562, 580, 596, 610, 610, 613, 613, 630, 670, 686], "ζ = 1/3*": [74, 74, 81, 83, 92, 92, 136, 136, 159, 159, 173, 183, 183, 188, 188, 188, 196, 206, 245, 245, 259, 259, 273, 279, 284, 284, 292, 292, 358, 361, 389, 410, 449, 449, 475, 475, 477, 491, 509, 509, 530, 530, 534, 551, 551, 554, 594, 594, 600, 600, 628, 628, 638, 648], "ζ = 1/2": [52, 67, 68, 83, 96, 104, 135, 151, 153, 159, 164, 172, 176, 186, 190, 203, 207, 213, 234, 239, 255, 261, 266, 273, 285, 287, 306, 312, 349, 350, 389, 415, 440, 442, 480, 486, 488, 490, 493, 508, 519, 531, 532, 545, 557, 570, 591, 595, 601, 611, 613, 633, 637, 654]}, "(0, 0, ζ)": {"ζ = 0": [0, 0, 0, 74, 74, 96, 102, 110, 164, 164, 179, 181, 181, 199, 199, 202, 210, 210, 258, 258, 267, 267, 279, 280, 293, 293, 297, 297, 298, 324, 424, 424, 436, 436, 479, 479, 497, 497, 502, 502, 506, 506, 507, 507, 562, 580, 596, 610, 610, 613, 613, 630, 670, 686], "ζ = 1/4*": [26, 26, 37, 67, 67, 89, 104, 109, 169, 169, 182, 182, 183, 197, 197, 200, 206, 206, 260, 260, 266, 266, 276, 277, 294, 294, 297, 297, 305, 322, 426, 426, 434, 434, 481, 481, 493, 493, 503, 503, 506, 506, 507, 507, 566, 578, 599, 611, 611, 613, 613, 622, 674, 684], "ζ = 1/2": [49, 49, 49, 49, 68, 68, 106, 106, 179, 179, 179, 179, 192, 192, 198, 198, 198, 198, 263, 263, 263, 263, 275, 275, 295, 295, 295, 295, 315, 315, 430, 430, 430, 430, 487, 487, 487, 487, 505, 505, 505, 505, 506, 506, 573, 573, 608, 608, 612, 612, 612, 612, 680, 680]}}, "density_of_states": {"bin_width_cm-1": 40, "percent_of_modes": [0, 7, 6, 4, 13, 5, 11, 8, 3, 1, 4, 4, 13, 6, 5, 9, 3, 0]}, "mean_frequency_cm-1": 348, "mean_frequency_by_element_cm-1": {"Ca": 189, "Sn": 178, "Ru": 253, "O": 419}, "debye_temperature_of_the_mean_frequency_K": 668, "widest_gap_cm-1": 27, "branch_groups": [{"branches": 18, "range_cm-1": [0, 213], "kinetic_energy_percent": {"O": 32, "Ca": 28, "Sn": 25, "Ru": 15}}, {"branches": 12, "range_cm-1": [227, 362], "kinetic_energy_percent": {"O": 67, "Ru": 17}}, {"branches": 4, "range_cm-1": [389, 450], "kinetic_energy_percent": {"O": 95}}, {"branches": 20, "range_cm-1": [475, 686], "kinetic_energy_percent": {"O": 92}}], "zero_point_energy_meV_per_atom": 64.7, "vibrational_free_energy_meV_per_atom": {"50 K": 65, "100 K": 63, "200 K": 53, "298 K": 37, "600 K": -52, "1000 K": -224}, "vibrational_entropy_J_per_K_mol_atoms": {"50 K": 1.5, "100 K": 5.1, "200 K": 13.0, "298 K": 20.0, "600 K": 35.0, "1000 K": 47.2}, "isochoric_heat_capacity_J_per_K_mol_atoms": {"50 K": 3.0, "100 K": 7.9, "200 K": 15.3, "298 K": 19.3, "600 K": 23.2, "1000 K": 24.3}, "isochoric_specific_heat_at_298_K_J_per_g_K": 0.487, "mean_on_site_force_constant_N_per_m": {"Ca": 93, "Sn": 350, "Ru": 560, "O": 191}, "rms_displacement_along_one_axis_at_298_K_Å": {"Ca": 0.09, "Sn": 0.081, "Ru": 0.074, "O": 0.093}, "rms_displacement_along_one_axis_at_0_K_Å": {"Ca": 0.05, "Sn": 0.035, "Ru": 0.034, "O": 0.058}, "rms_displacement_by_axis_at_298_K_Å": {"Ca": {"c": 0.083, "perpendicular to c": 0.093}, "Sn": {"c": 0.097, "perpendicular to c": 0.071}, "Ru": {"c": 0.088, "perpendicular to c": 0.067}, "O": {"c": 0.098, "perpendicular to c": 0.09}}}, "ground_state": {"method": "r²SCAN", "program": "dft", "energy_above_hull_meV_per_atom": 107, "magnetic_order": "ferromagnetic"}, "notes_on_the_results": {"notes": ["The zone's boundary is listed only where a wave doubles the cell. The softest mode there has 37% of its kinetic energy on Sn, 29% on Ru and 27% on O, and moves the atoms mostly perpendicular to c.", "It's calculated as a metal, without LO–TO splitting, so if the real crystal has a gap, the top of each band of modes may be too low.", "The forces are those of its calculated ferromagnetic order at 0 K.", "The remaining notes are on the crystal's structure and ground state.", "The Ru ions lie on a symmetry axis and, by a rough count from the net moment, may have their d level partly filled. Uniform strains that split it led to no clearly lower state, but no run started from a Jahn–Teller distortion that alternates from ion to ion. So r²SCAN could have missed a gap that needs such a distortion, or an order of the orbitals or charges."]}, "run_times": {"this_property": ["r²SCAN single point, 48 runs (spin-polarised): from 11 s (18 atoms, 192 k-points) to 4.3 min (36 atoms, 96 k-points) on 16 vCPUs, summing to 64 min.", "phonopy, phonon spectrum and thermal properties from given force constants (18 atoms): 2 s on 4 vCPUs (AMD EPYC).", "phonopy, phonon density of states from given force constants (18 atoms): 2 s on 4 vCPUs (AMD EPYC).", "phonopy, phonon dispersion from given force constants (18 atoms): 1 s on 4 vCPUs (AMD EPYC).", "Together these used 17 vCPU-hours."]}}